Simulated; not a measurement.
{"material": "amorphous SiO₂/largely crystalline HfO₂ with an oxide layer of 50% Na and 50% Zr", "family": "dipole layers between amorphous silica and largely crystalline hafnia", "design": {"dopant": "Zr", "codopant": "Na", "share": 50}, "added_cations_1e14_per_cm2": {"Na": 3.63, "Zr": 3.63}, "method": "Learned potentials made this structure. NEP89 quenched the two films, and PET-MAD relaxed them, and then, with every mass set to 25 u, melted the middle of the stack at 5000 K, held it at 3200 K for 4.5 ps, cooled it to 1400 K in 9 ps and then to 100 K, and relaxed it. r²SCAN at 500 eV (PAW, Γ point, dipole correction) then relaxed it for up to 12 steps, towards 0.12 eV/Å. Atoms tagged 0 stayed where the potentials put them, and those tagged 2 moved as one body. The undoped stacks' and crystalline oxides' values were calculated beforehand in the DFT code, with the same PAW files. A threshold shift is the vacuum step of a blank, which is the same stack with a layer of HfO₂, less this stack's.", "check_against_measurements": "This method missed its check: for six elements, differences between mean shifts were 0.32 V off, where 0.25 was allowed and predicting no change gives 0.44. That supports a large change's direction, and not its size. The other quantities are unchecked. No measured shift was compared for Na. No measured shift was compared for Zr.", "limits": "There is no silicon channel, gate metal or fixed charge, and the layer was put at the interface by hand. The potentials have no explicit long-range electrostatics. PET-MAD's energies favour large dipoles more than r²SCAN's do, so it probably exaggerates differences between layers. The slab's free faces can set its gap. The melt's height is fixed by an assumed volume for each oxide, which the added thickness mostly repeats.", "note": "This is one small glass. Its step scatters from glass to glass by 0.6 to 1.2 V, depending on the layer, so only the mean of many is a prediction. A state's shares are as the DFT code divides it among the atoms, and another division would give other shares.", "zero_of_the_shifts": "The blank only adds HfO₂ to HfO₂, which should shift nothing, yet its vacuum step lies 0.26 ± 0.05 V from that of the stack with no layer, for an unknown cause. So the zero of these shifts is unsure by about that much, and those from the blank were mostly more negative than the measured ones.", "threshold_shift_of_all_cells_V": {"mean": -0.966, "standard_error": 0.083, "cells": 127, "mean_from_the_stack_with_no_layer": -0.701}, "r2SCAN": {"vacuum_step_hafnia_less_silica_eV": -0.379, "slab_gap_eV": 4.363, "highest_filled_state_shares": {"Si": 0.0, "O": 0.95, "Hf": 0.05, "Zr": 0.0, "Na": 0.0}, "lowest_empty_state_shares": {"Si": 0.02, "O": 0.4, "Hf": 0.28, "Zr": 0.29, "Na": 0.01}, "threshold_shift_V": -1.399, "largest_force_left_eV_per_angstrom": 0.11, "dopants": {"Na": {"effective_coordination_number": 4.76, "oxygen_bond_angstrom": 2.377, "share_of_its_oxygens_on_Si": 0.53, "share_of_its_oxygens_on_Hf": 0.41}, "Zr": {"effective_coordination_number": 5.48, "oxygen_bond_angstrom": 2.082, "share_of_its_oxygens_on_Si": 0.21, "share_of_its_oxygens_on_Hf": 0.74}}, "Si_O_Si_bridges": 44, "oxygens_on_one_Si": 8, "O_O_bonds": 0}, "structure_from_the_learned_potentials": {"cell_angstrom": [10.5, 10.5, 29.0], "elements": "Si O O Si O O O O O O O O O O Si O O O O Si O Si O Si O O O Si O O Si O Si Si O O O O O Si O O Si Si Si Si Si O O O O O O Si Si O O O Si Si Si Si O O O O O O Si Si O O O O O Hf O O Hf Hf O O O Hf Hf O Hf O Hf O O Hf O O O O O O O O O O Hf Hf O Hf O Hf Hf Hf O O Hf O O O O O O O O Hf O O O O O O Hf O O Hf O Hf Hf O Hf O Hf Hf Hf O O O Zr O Na O Zr O O O O O Na O O Na Na Zr O Zr", "tags": "011000001100101101111111010100100110011011101011111001101100001100000110122221121212221222111222221221211121111121112211121121211222111122212122111111111111111111", "positions_angstrom": [[5.218, 5.362, 8.173], [1.197, 6.408, 12.382], [8.784, 3.629, 9.601], [4.324, 3.213, 6.284], [1.137, 1.319, 6.1], [6.629, 0.207, 6.302], [0.399, 10.289, 8.254], [4.559, 6.758, 7.614], [3.416, 3.515, 10.022], [1.677, 1.063, 12.544], [2.836, 3.386, 5.642], [2.194, 7.564, 6.83], [0.854, 8.061, 10.112], [7.838, 1.337, 8.42], [1.886, 3.421, 9.482], [9.631, 6.052, 10.446], [4.456, 1.588, 6.413], [9.145, 9.357, 10.029], [5.277, 7.869, 13.002], [7.535, 0.838, 12.351], [5.266, 5.392, 9.771], [4.372, 9.828, 9.639], [3.534, 0.133, 10.805], [3.967, 3.391, 13.095], [0.028, 6.51, 5.682], [7.446, 1.962, 13.459], [10.154, 7.907, 7.835], [0.206, 7.028, 11.225], [5.563, 3.87, 5.408], [4.366, 4.037, 7.707], [1.216, 2.578, 12.193], [4.326, 9.26, 6.462], [7.028, 4.199, 6.11], [9.806, 4.885, 9.292], [9.89, 8.007, 12.233], [3.38, 8.829, 8.826], [7.637, 2.713, 6.318], [5.351, 8.85, 10.451], [10.126, 6.209, 14.805], [1.472, 2.885, 6.379], [2.071, 5.698, 14.799], [7.46, 8.161, 11.667], [5.987, 8.784, 11.952], [0.607, 7.782, 6.512], [1.024, 6.692, 14.058], [0.201, 0.11, 6.633], [8.816, 9.001, 11.588], [4.942, 4.174, 12.005], [10.3, 2.99, 12.791], [7.91, 1.502, 10.94], [6.206, 10.39, 12.343], [1.792, 2.91, 7.97], [9.182, 0.542, 6.321], [4.939, 3.923, 10.402], [7.675, 2.405, 9.648], [9.522, 5.233, 7.731], [6.13, 2.968, 9.833], [1.14, 2.504, 10.568], [10.381, 8.952, 9.067], [7.81, 1.194, 6.818], [5.103, 0.162, 6.854], [3.623, 8.076, 7.401], [0.941, 4.746, 9.451], [8.78, 10.284, 12.581], [5.194, 0.178, 8.462], [0.514, 9.245, 5.798], [6.644, 5.122, 7.405], [0.252, 3.848, 5.906], [9.777, 5.136, 6.144], [3.211, 0.553, 12.372], [2.383, 3.598, 12.762], [8.309, 4.967, 5.422], [6.95, 1.359, 18.806], [5.464, 8.326, 21.767], [5.466, 5.607, 21.583], [1.968, 6.861, 23.164], [1.967, 5.608, 21.583], [0.24, 4.527, 19.899], [8.918, 4.266, 18.915], [5.462, 1.606, 23.156], [3.266, 1.079, 15.955], [3.713, 0.313, 23.521], [5.69, 2.146, 16.406], [7.214, 9.444, 22.053], [0.215, 4.199, 22.07], [1.962, 3.081, 21.774], [5.532, 0.087, 19.455], [7.211, 2.753, 23.59], [8.961, 1.606, 23.159], [8.964, 3.084, 21.778], [7.802, 4.53, 14.556], [8.44, 5.973, 16.021], [6.73, 9.868, 15.342], [7.213, 8.008, 23.587], [1.958, 0.358, 21.57], [8.968, 5.612, 21.589], [8.961, 0.359, 21.57], [1.966, 8.328, 21.766], [3.592, 6.624, 19.708], [0.212, 2.753, 23.592], [5.463, 0.355, 21.569], [1.943, 6.528, 17.786], [3.714, 4.196, 22.063], [2.041, 0.147, 19.322], [1.562, 1.591, 18.059], [5.302, 5.436, 19.322], [3.716, 8.009, 23.585], [2.108, 5.224, 19.42], [5.969, 4.165, 15.998], [7.087, 0.707, 16.778], [7.3, 9.639, 19.997], [2.167, 9.448, 17.702], [5.465, 6.86, 23.166], [8.08, 7.806, 16.45], [3.943, 1.36, 19.015], [4.827, 4.31, 17.615], [7.211, 0.311, 23.526], [3.718, 5.564, 23.538], [3.718, 9.401, 19.824], [0.609, 0.167, 15.61], [9.869, 5.483, 17.473], [3.715, 9.444, 22.049], [7.615, 4.491, 17.238], [5.438, 7.09, 18.089], [7.215, 5.565, 23.543], [8.541, 1.803, 15.825], [8.965, 8.331, 21.775], [0.173, 10.07, 19.849], [8.786, 0.468, 19.475], [5.465, 3.08, 21.771], [0.222, 5.565, 23.546], [1.961, 1.606, 23.157], [8.978, 0.016, 17.536], [1.094, 5.073, 16.412], [3.571, 2.404, 17.398], [3.739, 4.164, 19.951], [0.216, 9.446, 22.051], [0.21, 0.311, 23.526], [8.967, 6.863, 23.171], [3.462, 7.914, 18.138], [7.214, 4.198, 22.068], [4.205, 1.815, 12.73], [3.712, 2.754, 23.587], [0.219, 8.009, 23.585], [6.042, 8.156, 16.239], [3.917, 8.331, 16.131], [9.408, 9.217, 15.04], [7.148, 4.558, 19.876], [2.438, 9.773, 15.49], [4.553, 3.846, 14.511], [9.406, 2.362, 18.726], [3.387, 9.969, 13.539], [1.377, 8.219, 14.402], [6.255, 6.184, 15.568], [5.206, 0.803, 14.446], [2.211, 3.979, 17.63], [5.729, 9.75, 17.673], [6.19, 5.867, 13.179], [3.157, 7.837, 12.722], [9.001, 3.014, 14.3], [0.112, 3.329, 15.763], [10.393, 1.506, 16.841]]}, "structure_after_r2SCAN": {"cell_angstrom": [10.5, 10.5, 29.0], "elements": "Si O O Si O O O O O O O O O O Si O O O O Si O Si O Si O O O Si O O Si O Si Si O O O O O Si O O Si Si Si Si Si O O O O O O Si Si O O O Si Si Si Si O O O O O O Si Si O O O O O Hf O O Hf Hf O O O Hf Hf O Hf O Hf O O Hf O O O O O O O O O O Hf Hf O Hf O Hf Hf Hf O O Hf O O O O O O O O Hf O O O O O O Hf O O Hf O Hf Hf O Hf O Hf Hf Hf O O O Zr O Na O Zr O O O O O Na O O Na Na Zr O Zr", "tags": "011000001100101101111111010100100110011011101011111001101100001100000110122221121212221222111222221221211121111121112211121121211222111122212122111111111111111111", "positions_angstrom": [[5.218, 5.362, 8.173], [1.179, 6.273, 12.273], [8.733, 3.623, 9.61], [4.324, 3.213, 6.284], [1.137, 1.319, 6.1], [6.629, 0.207, 6.302], [0.399, 10.289, 8.254], [4.559, 6.758, 7.614], [3.387, 3.514, 10.002], [1.684, 0.871, 12.498], [2.836, 3.386, 5.642], [2.194, 7.564, 6.83], [0.863, 8.042, 10.078], [7.838, 1.337, 8.42], [1.861, 3.36, 9.493], [9.593, 6.071, 10.394], [4.456, 1.588, 6.413], [9.156, 9.364, 10.02], [5.368, 7.664, 12.919], [7.467, 0.746, 12.317], [5.257, 5.362, 9.775], [4.409, 9.783, 9.626], [3.57, 0.085, 10.76], [3.944, 3.221, 13.06], [0.028, 6.51, 5.682], [7.334, 1.841, 13.444], [10.154, 7.907, 7.835], [0.21, 6.999, 11.176], [5.563, 3.87, 5.408], [4.366, 4.037, 7.707], [1.221, 2.375, 12.12], [4.326, 9.26, 6.462], [7.028, 4.199, 6.11], [9.768, 4.862, 9.296], [9.939, 7.994, 12.204], [3.38, 8.829, 8.826], [7.637, 2.713, 6.318], [5.368, 8.743, 10.387], [10.159, 5.988, 14.697], [1.472, 2.885, 6.379], [2.105, 5.459, 14.644], [7.515, 8.084, 11.584], [6.02, 8.64, 11.882], [0.607, 7.782, 6.512], [1.046, 6.474, 13.96], [0.201, 0.11, 6.633], [8.84, 8.968, 11.572], [4.92, 4.046, 11.993], [10.28, 2.768, 12.658], [7.844, 1.468, 10.932], [6.184, 10.25, 12.27], [1.792, 2.91, 7.97], [9.182, 0.542, 6.321], [4.912, 3.881, 10.382], [7.643, 2.385, 9.651], [9.522, 5.233, 7.731], [6.099, 2.943, 9.784], [1.177, 2.319, 10.495], [10.381, 8.952, 9.067], [7.81, 1.194, 6.818], [5.103, 0.162, 6.854], [3.623, 8.076, 7.401], [0.883, 4.66, 9.521], [8.756, 10.248, 12.553], [5.194, 0.178, 8.462], [0.514, 9.245, 5.798], [6.644, 5.122, 7.405], [0.252, 3.848, 5.906], [9.777, 5.136, 6.144], [3.226, 0.387, 12.336], [2.364, 3.414, 12.694], [8.309, 4.967, 5.422], [7.035, 0.982, 18.656], [5.552, 7.873, 21.572], [5.553, 5.154, 21.388], [2.055, 6.408, 22.97], [2.054, 5.154, 21.388], [0.343, 4.1, 19.719], [8.999, 3.917, 18.782], [5.55, 1.153, 22.961], [3.359, 0.792, 15.841], [3.8, -0.14, 23.326], [5.781, 1.849, 16.274], [7.301, 8.99, 21.858], [0.302, 3.745, 21.876], [2.049, 2.628, 21.579], [5.622, -0.293, 19.277], [7.299, 2.3, 23.396], [9.049, 1.153, 22.964], [9.052, 2.631, 21.583], [7.895, 4.305, 14.449], [8.498, 5.71, 15.942], [6.808, 9.58, 15.157], [7.301, 7.554, 23.392], [2.045, -0.096, 21.375], [9.056, 5.159, 21.394], [9.049, -0.094, 21.375], [2.054, 7.875, 21.572], [3.677, 6.23, 19.545], [0.3, 2.299, 23.397], [5.55, -0.098, 21.374], [2.006, 6.174, 17.639], [3.802, 3.743, 21.868], [2.128, -0.225, 19.156], [1.638, 1.254, 17.953], [5.39, 5.074, 19.16], [3.804, 7.556, 23.391], [2.194, 4.829, 19.244], [6.036, 3.873, 15.866], [7.171, 0.392, 16.616], [7.392, 9.226, 19.79], [2.239, 9.084, 17.54], [5.553, 6.406, 22.971], [8.112, 7.529, 16.366], [4.034, 0.972, 18.858], [4.884, 3.993, 17.457], [7.299, -0.142, 23.331], [3.805, 5.111, 23.343], [3.805, 8.995, 19.635], [0.698, -0.091, 15.485], [9.941, 5.162, 17.345], [3.803, 8.991, 21.854], [7.667, 4.201, 17.122], [5.503, 6.74, 17.919], [7.303, 5.111, 23.348], [8.629, 1.487, 15.678], [9.053, 7.877, 21.58], [0.26, 9.658, 19.654], [8.877, 0.054, 19.292], [5.552, 2.627, 21.576], [0.31, 5.112, 23.351], [2.049, 1.153, 22.963], [9.07, -0.322, 17.343], [1.155, 4.789, 16.262], [3.671, 2.094, 17.291], [3.82, 3.752, 19.746], [0.304, 8.993, 21.856], [0.297, -0.142, 23.331], [9.055, 6.41, 22.976], [3.544, 7.535, 17.984], [7.302, 3.745, 21.873], [4.202, 1.652, 12.716], [3.8, 2.3, 23.392], [0.307, 7.556, 23.39], [6.081, 7.866, 16.045], [3.973, 8.007, 15.97], [9.489, 8.939, 15.07], [7.214, 4.134, 19.711], [2.502, 9.496, 15.406], [4.506, 3.635, 14.49], [9.462, 2.005, 18.561], [3.43, 9.739, 13.423], [1.423, 7.983, 14.324], [6.316, 5.894, 15.429], [5.23, 0.556, 14.363], [2.272, 3.639, 17.42], [5.813, 9.414, 17.483], [6.319, 5.657, 13.086], [3.241, 7.579, 12.736], [9.039, 2.765, 14.204], [0.172, 3.044, 15.611], [10.477, 1.237, 16.718]]}, "run_times": ["melt and quench of 2 cells with the learned potential PET-MAD, 64 runs (162 atoms): 2,088 to 6,656 s each on 4 vCPUs (AMD EPYC, Intel Xeon).", "r²SCAN relaxation, 127 runs (162 atoms): 109 to 982 s each on 16 vCPUs (AMD EPYC, Intel Xeon).", "HSE06 single point, 4 runs (162 atoms): 477 to 1,001 s each on 16 vCPUs (AMD EPYC, Intel Xeon)."]}